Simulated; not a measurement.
{"film": "amorphous In–Ga–Zn oxide (In:Ga:Zn = 4:2:3)", "defect": "an added water molecule", "series": "Water molecules in amorphous In–Ga–Zn oxide (In:Ga:Zn = 4:2:3), from site to site", "method": "Plane-wave PAW DFT in our DFT code, at the one k-point (¼, ¼, ¼) and at the film's own fixed lattice. r²SCAN found the structures, with the middle of a smooth cutoff at 330 eV in the searches and then at 540 eV. HSE06, DD-PBE0 and HISS are single points at those structures, at 510 eV. DD-PBE0 has 1/ε∞ = 0.267 of exact exchange, by the film's calculated ε∞, and HISS is a double range-separated hybrid. An even number of electrons was relaxed without spin, and then tested for a lower magnetic state in r²SCAN, but not in the hybrids. \"HSE06, relaxed\" is no single point, but has each structure converged again in HSE06. At each charge DFT relaxed starting structures about the site. Where a first round of those gave a form of the wanted sort, with an even number of electrons, a learned potential proposed more. The lowest form of that sort was taken, which needn't be the lowest in the cell. Where hops were searched, it then settled, step by step, into any lower minimum that it reaches with its charge kept, either over less than 0.2 eV or, if that minimum is no hop away, by a way no higher than its lowest hop. The film wasn't annealed about it. Only the neutral molecule was searched, whole or split into two hydroxyls. For those, each H in turn was also tried on every O within 6 Å of the chosen one, so they needn't be neighbours. The first starts lay within about 3.5 Å of the chosen O, and were followed wherever they relaxed to. No dispersion correction was added, which would lower a molecule's energy in the film. Its turning and rattling are treated as harmonic vibrations, which is crude in a wide void. A formation energy counts from the free molecule at rest. The edges are from a 2×2×2 mesh through Γ. Electrons that spread over more than a quarter of the atoms are the band's, and give no value. Atoms' charges and spins, lengths and harmonic wavenumbers are r²SCAN's, the last with all but the defect's own atoms held. A free energy adds the ideal gases, those atoms' modes and an O₂'s spin states, less the chosen O's three modes for each O of the film that those atoms include or replace, and no other change in the film's vibrations or edges. To see whether the glass itself had relaxed, each of r²SCAN's forms was undone and relaxed, which can miss a gain. A form one hop away wasn't, and may include one. It's the end of a hop that was recorded, and others may end lower. In, Ga and Zn count as bonded to O, F or N within 2.65, 2.35 and 2.5 Å, and to Cl within 0.35 more. Two anions are bonded within 2.1 Å, or 2.3 with Cl. A metal's count of O leaves out an added O₂. Its bond to O is broken or made if it passes that length by 0.15 Å on both sides. Coordinates are in Å from the middle of the defect's anions, or from the O that has most of a lone hole, as are a form's distances to the chosen site and to other forms. The film's change leaves out any atom that is added or taken out, with its bonds.", "film's_making": "The film is modelled by 6 cubic, periodic and stoichiometric cells of 168 atoms, with no surface and no hydrogen of their own. A learned potential cooled each from a melt, at 10 K/ps from 1,900 to 700 K, at no pressure. 2 more of this film's cells were dropped for beginning to crystallise. r²SCAN relaxed the cells to zero pressure, though a cube keeps a shear stress of about 1 GPa, and aged them: it put a vacancy (neutral, and +2) or a proton at each O, or a hydride beside each metal atom, relaxed, undid that and relaxed again, and kept any form that was over 0.04 eV lower with no O–O or metal–metal bond. A wider search can still find lower ones. A sputtered or ALD film isn't made so, and its structure may differ.", "known_errors": "At 30 sites of ten such defects in three compositions, r²SCAN's search was repeated with up to twice the starts and other random shakes. Of their 55 forms, 51 kept their energy within 0.05 eV. The other four differed by 0.3 to 0.5 eV (20 to 35% of r²SCAN's mean gap), two each way, so a search can miss a lower form. In cells four times as large, relaxed again in r²SCAN at the lower cutoff and with no new search, 55 formation energies moved by 0.13 eV, and 39 levels by 0.12 (root mean squares; both about 9% of that gap). Those of charged added O, of two holes and of two trapped electrons moved by up to 0.5. At the same structures, 16 r²SCAN levels differed in VASP by 0.04 eV, and 47 formation energies by 0.08 (root mean squares; 3 and 6% of that gap).", "lab_check": "No energy or level of this defect in an amorphous film was compared with a measurement, so those and their trends with composition are unchecked. In crystals, the enthalpies of making Zn(OH)₂, GaOOH and In(OH)₃ from their metals' oxides and water vapour were compared with measured ones, at 298 K and with r²SCAN's harmonic modes. HSE06's were 20% off (0.14 eV for each H₂O; a root mean square), within our bar of 0.2 eV, DD-PBE0's 19%, HISS's 18% and r²SCAN's 6%. HSE06's changes between metals were off by 97% of the measured changes (0.2 eV), which misses our bar of 50%, mostly as it binds GaOOH's water too weakly. The other hybrids' were about as far off, and r²SCAN's by 25%.", "cell": {"atoms": "In32 Ga16 Zn24 O96", "side_Å": 12.93, "film's_density_g/cm³": 6.04}, "site": "cell 2, site 95, an O that was chosen beside its cell's widest void", "cell's_gap_eV": {"r²SCAN": 1.25, "HSE06": 2.36, "DD-PBE0": 3.23, "HISS": 3.31, "HSE06, relaxed": 2.39}, "charges": [{"charge": "0", "starting_structures": "167", "it_is": "two hydroxyls", "its_anions": [{"atom": "O", "its_metals_(and_how_many_O_each_has)": "In at 2.19 Å (5 O), In at 2.19 Å (5 O), Ga at 2.29 Å (6 O)", "Bader_charge_e": -1.3}, {"atom": "O", "its_metals_(and_how_many_O_each_has)": "In at 2.13 Å (6 O), In at 2.16 Å (6 O)", "Bader_charge_e": -1.3}], "hydrogen": [{"nearest_O_Å": 0.98, "next_O_Å": 1.7, "between_those_O_Å": 2.6, "nearest_O's_metals": "In at 2.13 Å (6 O), In at 2.16 Å (6 O)", "other_H_Å": 5.962, "Bader_charge_e": 0.61}, {"nearest_O_Å": 0.982, "next_O_Å": 1.89, "between_those_O_Å": 2.78, "nearest_O's_metals": "In at 2.19 Å (5 O), In at 2.19 Å (5 O), Ga at 2.29 Å (6 O)", "other_H_Å": 5.962, "Bader_charge_e": 0.63}], "from_the_chosen_site_Å": 2.9, "film's_change": {"furthest_move": "O by 0.97 Å", "move_over_0.5_Å": "2 O", "bonds_made": "1 Ga–O"}, "its_own_atoms'_wavenumbers_cm⁻¹": [3435, 3372, 1053, 918, 831, 744, 464, 415, 400, 396, 221, 189], "formation_energy_eV": {"r²SCAN": -0.86, "HSE06": -0.46, "DD-PBE0": -0.49, "HISS": -0.54, "HSE06, relaxed": -0.46}, "to_add_for_a_free_energy_eV": {"against": "0.01 bar of H₂O", "100 °C": 0.83}, "lowest_form_of_the_other_sort": {"it_is": "a whole molecule", "its_anions": [{"atom": "O", "its_metals_(and_how_many_O_each_has)": "In at 2.32 Å (6 O), In at 2.41 Å (6 O)", "Bader_charge_e": -1.3}], "hydrogen": [{"nearest_O_Å": 0.994, "next_O_Å": 1.82, "between_those_O_Å": 2.76, "nearest_O's_metals": "In at 2.32 Å (6 O), In at 2.41 Å (6 O)", "other_H_Å": 1.643, "Bader_charge_e": 0.63}, {"nearest_O_Å": 1.033, "next_O_Å": 1.48, "between_those_O_Å": 2.47, "nearest_O's_metals": "In at 2.32 Å (6 O), In at 2.41 Å (6 O)", "other_H_Å": 1.643, "Bader_charge_e": 0.64}], "from_the_chosen_site_Å": 2.42, "film's_change": {"furthest_move": "O by 0.69 Å", "move_over_0.5_Å": "2 O", "bonds_made": "1 Ga–O"}, "its_own_atoms'_wavenumbers_cm⁻¹": [3178, 2416, 1636, 1128, 893, 823, 405, 294, 223], "formation_energy_eV": {"r²SCAN": -0.61, "HSE06": -0.24, "DD-PBE0": -0.26, "HISS": -0.29, "HSE06, relaxed": -0.24}, "to_add_for_a_free_energy_eV": {"against": "0.01 bar of H₂O", "100 °C": 0.84}}}], "two_hydroxyls_over_the_whole_molecule_eV": {"r²SCAN": -0.25, "HSE06": -0.22, "DD-PBE0": -0.23, "HISS": -0.26, "HSE06, relaxed": -0.22}, "note_on_the_runs": "A run of rough relaxations has up to four, with the time of all and the steps of the longest.", "run_times": ["rough r²SCAN relaxations of a search, in our DFT code, 44 runs (168 to 171 atoms): 222 to 2,659 s each on 4 vCPUs (AMD EPYC, Intel Xeon).", "relaxations with a learned potential, and not DFT (171 atoms): 5 s on one shared H100.", "r²SCAN relaxation and single point, in our DFT code, 3 runs (168 to 171 atoms): 179 to 190 s each on 8 vCPUs (AMD EPYC).", "single points in HSE06, DD-PBE0, HISS, with the search for lower states, in our DFT code, 2 runs (171 atoms): 43 to 69 s each on one H100.", "HSE06 relaxation and single point, in our DFT code, 2 runs (171 atoms): 32 to 48 s each on one H100.", "r²SCAN force constants by finite differences, in our DFT code, 3 runs (168 to 171 atoms): 291 to 1,999 s each on 8 vCPUs (Intel Xeon).", "the molecule H₂O in each method, with its modes, in our DFT code (3 atoms): 161 s on 8 vCPUs (AMD EPYC).", "rough r²SCAN relaxations of a search, in our DFT code (168 atoms): 41 s on 8 vCPUs (AMD EPYC).", "single points in HSE06, DD-PBE0, HISS, with the search for lower states, in our DFT code (168 atoms): 38 s on one H200.", "HSE06 relaxation and single point, in our DFT code (168 atoms): 31 s on one H200.", "single points in r²SCAN, HSE06, DD-PBE0, HISS, with the search for lower states, in our DFT code (168 atoms): 125 s on one H200.", "single points in HSE06, with the search for lower states, in our DFT code (168 atoms): 36 s on one H200."]}